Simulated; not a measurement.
{"formula": "Ca3C3Se", "space_group": "P-6m2", "property": "Raman spectrum", "method": {"name": "harmonic modes at Γ, from force constants, Born charges and Raman tensors by perturbation theory in r²SCAN, with Placzek's formula for a powder's areas at 532 nm and 300 K, off resonance", "program": "The DFT code, with our own scripts for the modes, their symmetries and their areas", "known_error": "In our tests on 40 insulators, half of 110 measured Raman lines were met within 1.4%, and nine in ten within 7%; the line of largest area was the one that is measured strongest in 8 of 10 crystals (whose spectra we took from memory), and no efficiency was set against a measured one."}, "notes": ["Strongest means of largest area. Widths aren't calculated, and a narrow line may stand taller.", "Only a few kinds of bond are examined in naming a mode's motion, so it may also stretch others.", "Stability away from Γ wasn't calculated.", "The remaining notes are on the crystal's structure and ground state.", "The gap in r²SCAN is typically 20 to 30% too narrow, by our tests."], "caution": "Some of these results are doubtful; see the notes after them.", "values": {"lines_allowed_by_symmetry": 8, "strongest_line_cm-1": 175, "strongest_line_percent_of_area": 47, "strongest_line_efficiency_1e-9_per_cm_per_sr": 720, "total_efficiency_1e-9_per_cm_per_sr": 1500, "lines": [{"frequency_cm-1": 107, "symmetry": "E′", "area_percent_of_strongest": 8, "kinetic_energy_and_motion": "Ca 39%, Se 35%, C 26%"}, {"frequency_cm-1": 114, "symmetry": "E″", "area_percent_of_strongest": 35, "kinetic_energy_and_motion": "Ca 88%"}, {"frequency_cm-1": 161, "symmetry": "E′", "area_percent_of_strongest": "<1", "kinetic_energy_and_motion": "Ca 66%, Se 32%"}, {"frequency_cm-1": 175, "symmetry": "E″", "area_percent_of_strongest": 100, "kinetic_energy_and_motion": "C 88%; turns C₃ groups"}, {"frequency_cm-1": 271, "symmetry": "A1′", "area_percent_of_strongest": 18, "kinetic_energy_and_motion": "Ca 100%"}, {"frequency_cm-1": 342, "symmetry": "E′", "area_percent_of_strongest": "<1", "kinetic_energy_and_motion": "C 62%, Ca 38%"}, {"frequency_cm-1": 736, "symmetry": "E′", "area_percent_of_strongest": "<1", "kinetic_energy_and_motion": "C 94%; bends C₃ groups"}, {"frequency_cm-1": 1145, "symmetry": "A1′", "area_percent_of_strongest": 48, "kinetic_energy_and_motion": "C 100%; stretches C–C symmetrically"}], "optical_modes_by_where_symmetry_allows_them": {"Raman": "2A1′ + 2E″", "infrared": "4A2″", "Raman and infrared": "4E′"}, "mean_electronic_permittivity": 5.21}, "structure": {"cell": {"a": 4.076, "c": 9.236}, "sites": [["Ca", "1a", 0, 0, 0], ["Ca", "2h", "1/3", "2/3", 0.3053], ["C", "1e", "2/3", "1/3", 0], ["C", "2i", "2/3", "1/3", 0.1439], ["Se", "1b", 0, 0, 0.5]], "relaxed_in": "r²SCAN", "starting_structure": "a calculated one from the Open Quantum Materials Database"}, "ground_state": {"method": "r²SCAN", "program": "dft", "energy_above_hull_meV_per_atom": 95, "magnetic_order": "none"}, "notes_on_the_results": {"notes": ["For the three strongest lines, the sites with at least 15% of the kinetic energy are: C2 (88%) in the E″ line at 175 cm⁻¹; C2 (100%) in the A1′ line at 1145 cm⁻¹; Ca2 (88%) in the E″ line at 114 cm⁻¹. An element's sites are numbered in the structure's order.", "With a least direct gap of only 2.23 eV in r²SCAN, the Raman strengths are rough, and in our test a gap of 1.2 eV gave ZnO the wrong strongest line. They grow fast as a gap narrows, so any error in the gap shows in them, and a laser of 2.33 eV that is near the real gap, or above it, gives other strengths, by resonance.", "Polar modes are given at their transverse frequencies, with only the Raman area that is scattered within about 15 cm⁻¹ of those. Their longitudinal and oblique waves scatter at other frequencies, up to 1778 cm⁻¹, and are left out of the lines, the total and the shares."]}, "run_times": {"this_property": ["r²SCAN DFPT Γ-point phonons, permittivity and Born charges with their ground state (7 atoms, 147 k-points, further k-points of its own for the field's response): 16 s on 16 vCPUs (AMD EPYC).", "r²SCAN DFPT Raman tensors and χ⁽²⁾ with their ground state (7 atoms, 108 k-points, 256-point k-mesh for the density and further k-points of its own for the field's response): 29 s on 16 vCPUs (AMD EPYC).", "Together these used 12 vCPU-minutes."]}}